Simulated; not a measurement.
{"formula": "Rb9O2", "space_group": "P2_1/m", "property": "plasma frequency and Fermi velocity", "method": {"name": "r²SCAN+rVV10", "program": "The DFT code and BoltzTraP2 26.3.1", "known_error": "In our tests on 28 metals, its plasma frequencies missed the measured ones by 13% in the median and were mostly too high, most of all in the magnets Fe and FeSn, at 1.7 and 2.6 times the measured."}, "notes": ["BoltzTraP2 interpolated the bands from 347 irreducible k-points. The sums over the Fermi surface are at 300 K, without spin–orbit coupling. The plasma frequency is Drude's, unscreened. All electrons are taken to have one mean free path λ, which isn't calculated. Correlations that make electrons heavier are left out.", "These are the figures of the magnetic order that is given, and can change much with that order.", "The remaining notes are on the crystal's structure and ground state.", "Without a U, r²SCAN+rVV10 can turn an insulating salt or complex with moments into a metal."], "caution": "The crystal's structure or ground state is in some doubt; see the notes after the results.", "values": {"plasma_frequency_eV": 1.41, "rms_fermi_velocity_1e5_m_per_s": 3.7, "resistivity_times_mean_free_path_1e-16_ohm_m2": 99.7, "lowest_plasma_frequency_eV": 0.9, "highest_plasma_frequency_eV": 1.64, "resistivity_times_mean_free_path_along_best_axis_1e-16_ohm_m2": 77.5, "resistivity_times_mean_free_path_along_worst_axis_1e-16_ohm_m2": 193, "spin_polarisation_of_current_percent": 17}, "structure": {"cell": {"a": 8.304, "b": 14.009, "c": 11.671, "beta": 105.3}, "sites": [["Rb", "2e", 0.0265, 0.25, 0.3908], ["Rb", "2e", 0.1536, 0.25, 0.986], ["Rb", "2e", 0.5633, 0.25, 0.6454], ["Rb", "4f", 0.0613, 0.6237, 0.3228], ["Rb", "4f", 0.2734, 0.611, 0.0506], ["Rb", "4f", 0.3914, 0.6107, 0.6428], ["O", "2e", 0.7775, 0.25, 0.4976], ["O", "2e", 0.8451, 0.25, 0.835]], "relaxed_in": "r²SCAN+rVV10", "starting_structure": "a measured one from the Crystallography Open Database"}, "ground_state": {"method": "r²SCAN+rVV10", "program": "dft", "energy_above_hull_meV_per_atom": 0, "magnetic_order": "ferromagnetic", "kind_of_order_is_decided_in_this_method": false}, "notes_on_the_results": {"notes": ["The plasma frequency is 1.64 eV along b, 1.55 at 2° from a and 0.90 at 2° from the normal to the ab plane, with a root mean square of 1.41.", "The resistivity times λ is 77.5 × 10⁻¹⁶ Ω m² along b, 83.3 along a and 193 normal to the ab plane, with a harmonic mean of 99.7.", "The mean plasma frequency is 1.07 eV for the majority spin and 0.91 eV for the minority spin, which add in squares. In these sums the two spins have 0.17 and 0.16 states per eV and atom, with root-mean-square velocities of 3.90 and 3.46 × 10⁵ m/s. With one relaxation time, the current's spin polarisation is 17%, in favour of the majority spin.", "The remaining notes are on the crystal's structure and ground state.", "The magnetic order is undecided, since no order with opposed spins was tried. DFT often gives a metal weak moments that the real one lacks, so this one's may not be real."]}, "run_times": {"this_property": ["r²SCAN+rVV10 single point with band energies, 7 runs (22 atoms, 72 k-points, spin-polarised): from 4.0 min (bands at 22 k-points) to 11 min (bands at 135 k-points) on 16 vCPUs (Intel Xeon), summing to 49 min.", "BoltzTraP2, band interpolation and Boltzmann transport, 4 runs (22 atoms): from 2 s (16 bands, 347 irreducible k-points) to 3 s (17 bands, 135 irreducible k-points) on 4 vCPUs (AMD EPYC), summing to 11 s.", "Together these used 13 vCPU-hours."]}}